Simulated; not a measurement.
{"formula": "CaBi2HfO6", "space_group": "R3", "property": "point defect", "of": {"defect": "interstitial H"}, "method": {"name": "HSE06 supercell at one k-point, with the atoms held where r²SCAN left them after a search in PBEsol, and corrected for its size", "program": "VASP 6.6.1, with our DFT code for the band gap and the permittivities, and pydefect 0.10.1 for the correction", "known_error": "Hydrogen's levels were 0.09 eV from measured ones on average in eight semiconductors, though in wide gaps it came out deep where a shallow state is also seen."}, "notes": ["Charges from +1 to −1 were calculated, in a supercell of 60 atoms whose images lie 10.3 Å apart. There, at one mean-value k-point, away from Γ, VASP relaxed twelve defect structures with PBEsol, and then, with r²SCAN, the best at each charge that the defect held. A relaxation stops, often at its first step in the second functional, once it is predicted to gain under 4 meV more in the first or 8 meV in the second, and that gain is counted. One that runs out of steps may have up to 50 meV left. The size correction (after Kumagai and Oba) uses a static permittivity of 24 to 36 by axis.", "Only its likeliest places were calculated, so a lower one may have been missed. Only the nearest neighbours are listed, so longer bonds may be left out.", "In such a compound of Bi, HSE06's gap may be too wide as well as too narrow, and the levels' depths err with it.", "The remaining notes are on the crystal's structure and ground state.", "With spin–orbit coupling a gap in r²SCAN is usually too narrow, so it needn't be nearer the real one than the gap without."], "values": {"host_band_gap_eV": 4.29, "stable_charges": [1, -1], "transition_levels": [{"charges": "+1/-1", "above_valence_band_eV": 2.92, "below_conduction_band_eV": 1.37}]}, "structure": {"cell": {"a": 5.913, "c": 14.847}, "sites": [["Ca", "3a", 0, 0, 0], ["Bi", "3a", 0, 0, 0.2172], ["Bi", "3a", 0, 0, 0.7148], ["Hf", "3a", 0, 0, 0.5053], ["O", "9b", 0.0123, 0.4195, 0.78], ["O", "9b", 0.0284, 0.7519, 0.6079]], "relaxed_in": "r²SCAN", "starting_structure": "a calculated one from the Alexandria database"}, "ground_state": {"method": "r²SCAN", "program": "our DFT code", "energy_above_hull_meV_per_atom": 54, "magnetic_order": "none"}, "notes_on_the_results": {"notes": ["VASP then ran HSE06 on three of the defect's structures and on the perfect cell, with the atoms held. Those are the states that were stable in r²SCAN or might become so, and the hybrid hasn't tested any other charge. The valence-band top is the perfect cell's highest level, moved by r²SCAN's step from its k-point to the true top, and the gap of 4.3 eV is HSE06's by our DFT code. These values leave out spin–orbit coupling, which narrows the ground state's gap by 0.59 eV.", "As the Fermi level rises through the gap, the defect's charge goes from +1 to −1. (+1/−1) lies 2.92 eV above the valence-band top and 1.37 eV below the conduction-band bottom. It takes more than one electron at once (negative U), and there the charge 0 lies 0.49 eV higher.", "Counting from the valence-band top, the study from r²SCAN's energies, in the same gap, has (+1/−1) at 2.78 eV.", "At a charge of +1, it has 1 O at 1.00 Å. At a charge of −1, it has 1 Bi at 1.87 Å and 1 Hf at 2.05 Å.", "The remaining notes are on the crystal's structure and ground state.", "Without spin–orbit coupling, a wide gap in r²SCAN of an oxide of Bi is typically within about 10% of the measured edge of absorption."]}, "run_times": {"this_property": ["Our DFT code, r²SCAN single point (10 atoms, 4×4×4 k-mesh): 7 s on 4 vCPUs (AMD EPYC).", "Our DFT code, HSE06 single point with band energies (10 atoms, 50 k-points, bands at 2 k-points): 36 s on 16 vCPUs (AMD EPYC).", "Our DFT code, r²SCAN single point with band energies (10 atoms, 5×5×5 k-mesh, bands at 4 k-points): 10 s on 4 vCPUs (AMD EPYC).", "Our DFT code, r²SCAN DFPT Γ-point phonons, permittivity and Born charges with their ground state (10 atoms, 4×4×4 k-mesh, further k-points of its own for the field's response): 26 s on 16 vCPUs (AMD EPYC).", "pydefect, finite-size charge corrections, 14 runs: 2 to 3 s each on 4 vCPUs (AMD EPYC), summing to 39 s.", "Its runs, timed or not, include those on the perfect crystal, and the semilocal search for the defect's structures."]}}